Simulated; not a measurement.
{"formula": "La2Si2O7", "space_group": "C2/m", "property": "point defect", "of": {"defect": "interstitial H"}, "method": {"name": "r²SCAN supercell at one k-point, searched from several starting structures in PBEsol, corrected for its size, and set against HSE06's band edges", "program": "VASP 6.6.1, with our DFT code for the band edges and the permittivity, and pydefect 0.10.1 for the correction", "known_error": "Hydrogen's levels were 0.07 eV from measured ones on average in eight semiconductors, though in wide gaps it came out deep where a shallow state is also seen; formation energies were 0.5 eV off for Schottky and Frenkel pairs, nearly all in halides, and a like calculation of neutral oxygen vacancies was 0.8 eV off."}, "notes": ["Charges from +1 to −1 were calculated, in a supercell of 66 atoms whose images lie 9.5 Å apart. There, at one mean-value k-point, away from Γ, VASP relaxed eleven defect structures with PBEsol, and then, with r²SCAN, the best at each charge that the defect held. A relaxation stops, often at its first step in the second functional, once it is predicted to gain under 4 meV more in the first or 8 meV in the second, and that gain is counted. One that runs out of steps may have up to 50 meV left. The size correction (after Kumagai and Oba) uses a static permittivity of 9.8 to 11.5 by axis.", "Only its likeliest places were calculated, so a lower one may have been missed. Only the nearest neighbours are listed, so longer bonds may be left out. HSE06 often makes so wide a gap too narrow, by a few tenths of an eV or, in the widest, by over 2 eV, so levels may lie further from one edge or both than is given, and one just inside the true gap may be missed. The edges' error also passes into the formation energies of charged states, and of those with a shallow or localised carrier.", "The remaining notes are on the crystal's structure and ground state.", "The gap in r²SCAN is typically 20 to 30% too narrow, by our tests."], "caution": "Some of these results are doubtful; see the notes after them.", "structure": {"cell": {"a": 7.269, "b": 9.497, "c": 4.771, "beta": 100.81}, "sites": [["La", "4g", 0, 0.3029, 0], ["Si", "4i", 0.2116, 0, 0.4194], ["O", "2c", 0, 0, 0.5], ["O", "4i", 0.3647, 0, 0.7146], ["O", "8j", 0.2344, 0.1415, 0.2347]], "relaxed_in": "r²SCAN", "starting_structure": "a calculated one from the Alexandria database"}, "values": {"host_band_gap_eV": 6.22, "stable_charges": [1, -1], "transition_levels": [{"charges": "+1/-1", "above_valence_band_eV": 4.0, "below_conduction_band_eV": 2.22}], "formation_energy_with_fermi_level_at_valence_band_top_eV": {"+1": -2.19, "-1": 5.8}, "formation_energy_with_fermi_level_in_mid_gap_eV": 0.92, "growth_for_these_energies": {"favours_the_defect": "most", "chemical_potentials_from_elements_at_0_K_eV": {"H": -0.71}, "in_equilibrium_with": ["H₂ gas at 1000 K and 1 bar"]}}, "ground_state": {"method": "r²SCAN", "program": "our DFT code", "energy_above_hull_meV_per_atom": 62, "magnetic_order": "none"}, "notes_on_the_results": {"notes": ["Aligned by the mean electrostatic potential, HSE06's valence-band top lies 0.76 eV below r²SCAN's, and its conduction-band bottom 0.37 eV above r²SCAN's, whose gap is 5.09 eV with the supercell's settings. Unless it is said below, a deep level stays put while those edges move, so its depth changes by that edge's shift.", "The level (+1/−1) takes more than one electron at once (negative U), and there the charge 0 lies 1.28 eV higher.", "At a charge of +1, it has 1 O at 1.07 Å. At a charge of −1, it has 2 La at 2.22 Å and 5 O at 2.61 to 2.66 Å.", "Much of the conduction-band bottom lies on La, whose 4f levels r²SCAN misplaces, so the defect's levels are less sure than usual.", "With the Fermi level at the valence-band top, the formation energy is 3.09 eV at a charge of 0. By these runs that charge is never stable.", "H₂ is taken as no richer than at 1000 K and 1 bar, and all else is at 0 K. Steam and hydrogen's other gaseous compounds are counted only as solids at 0 K, so in a crystal that hydrogen reduces easily the true formation energy is higher. With the Fermi level less than 2.19 eV above the valence-band top, or less than 0.42 eV below the conduction-band bottom, its energy is below zero, so it would form until it had pushed the Fermi level back.", "The remaining notes are on the crystal's structure and ground state.", "The crystal lies 62 meV per atom above another structure of this formula, in space group P4_1."]}, "run_times": {"this_property": ["Our DFT code, r²SCAN single point (11 atoms, 75 k-points): 8 s on 4 vCPUs (AMD EPYC).", "Our DFT code, HSE06 single point with band energies (11 atoms, 36 k-points, bands at 3 k-points): 42 s on 16 vCPUs (AMD EPYC).", "Our DFT code, r²SCAN single point with band energies (11 atoms, 135 k-points, bands at 4 k-points): 10 s on 4 vCPUs (AMD EPYC).", "Our DFT code, r²SCAN DFPT Γ-point phonons, permittivity and Born charges with their ground state (11 atoms, 75 k-points, further k-points of its own for the field's response): 17 s on 16 vCPUs (AMD EPYC).", "pydefect, finite-size charge corrections, 11 runs: 2 s each on 4 vCPUs (Intel Xeon), summing to 22 s.", "Its runs, timed or not, include those on the perfect crystal, and any on an element, but not those behind its hull of competing phases."]}}